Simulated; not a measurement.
{"formula": "ScOI", "space_group": "C2/m", "property": "Bader charges", "method": {"name": "r²SCAN+rVV10, with Bader's analysis of the density", "program": "our DFT code", "known_error": "In our tests on over 100 crystals, our DFT code's and VASP's mean charges of an element differed by 0.01 e in the median, and by about 0.3 e at most, in perchlorates, where our DFT code's match a calculation with all the electrons."}, "notes": ["A Bader charge is not an oxidation state: in a salt it's usually smaller, and in an alloy it also counts how the atoms share the space.", "Our own script averages the atoms' charges, and gives any maximum of the density on a bond between two like atoms of a non-metal or metalloid to those atoms.", "The values leave out spin–orbit coupling.", "The remaining notes are on the crystal's structure and ground state.", "The gap in r²SCAN+rVV10 is typically 20 to 30% too narrow, by our tests.", "With spin–orbit coupling a gap in r²SCAN+rVV10 is usually too narrow, so it needn't be nearer the real one than the gap without."], "caution": "The crystal's structure or ground state is in some doubt; see the notes after the results.", "structure": {"cell": {"a": 19.325, "b": 3.853, "c": 7.195, "beta": 93.51}, "sites": [["Sc", "4i", 0.1998, 0, 0.1174], ["Sc", "4i", 0.2012, 0, 0.616], ["O", "4i", 0.2553, 0, 0.372], ["O", "4i", 0.2555, 0, 0.8799], ["I", "4i", 0.0834, 0, 0.8436], ["I", "4i", 0.3978, 0, 0.6489]], "relaxed_in": "r²SCAN+rVV10", "starting_structure": "a calculated one from the Materials Project"}, "values": {"mean_charges_e": {"Sc": 2.02, "O": -1.36, "I": -0.65}, "mean_basin_volumes_Å3": {"Sc": 9.6, "O": 12.8, "I": 44.4}}, "ground_state": {"method": "r²SCAN+rVV10", "program": "our DFT code", "energy_above_hull_meV_per_atom": 0, "magnetic_order": "none"}, "notes_on_the_results": {"notes": ["The remaining notes are on the crystal's structure and ground state.", "Learned potentials relaxed some other structures of this formula and put them higher, and DFT didn't calculate them, so one may still be lower."]}, "run_times": {"this_property": ["Our DFT code, r²SCAN+rVV10 single point with Bader charges (12 atoms, 144 k-points): 18 s on 16 vCPUs (AMD EPYC)."]}}